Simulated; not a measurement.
{"property": "XPS core-level shifts at a defect", "host": "zinc-blende GaAs", "formula": "GaAs", "space_group": "F-43m", "defect": "C on a site of As next to Ga on a site of As", "symbol": "C_As–Ga_As(+1)", "charge": 1, "series": ["Core-level shifts of C in zinc-blende GaAs", "Core-level shifts of the host's atoms around a guest on a site of As next to Ga on a site of As in zinc-blende GaAs"], "method": "Every value is calculated by DFT, and not measured, in the plane-wave PAW program VASP 6.6.1. The cell has 216 sites, on a lattice from r²SCAN in our DFT code, with one mean-value k-point, a cutoff of 410 eV, a finer grid for the density than usual and the PAW files As_GW, C and Ga_GW. The Ga that gets a hole has Ga_d_GW instead, whose d shell is in the valence, both with the hole and without, but not in the relaxation or the table of atoms. The start is the lowest state of this charge in an earlier search of many sites, shapes and spins, in r²SCAN and HSE06. Its relaxation is in the meta-GGA r²SCAN, as a closed shell. That state's bonds, charges and core levels are used to choose at most three atoms, within 5.5 Å of the defect. On that structure, r²SCAN, the screened hybrid HSE06 and the GGA PBEsol give each one's binding energy as the difference of two total energies (ΔSCF), without and with a whole core hole. Its electron leaves the cell, the valence electrons relax, and the atoms and the other core electrons are held. The hole has no spin, and there is no spin–orbit coupling. Such an energy holds a constant of the PAW file, so only its shift is given, from a reference in the same supercell. Our own code aligns each cell with the perfect one by its far atoms' core levels, and takes out the potential of a charged defect's images, as Kumagai and Oba's point charges (Phys. Rev. B 89, 195205) in the crystal's calculated static permittivity. Bader charges are from critic2, with the smooth valence density summed in the whole density's basins, so they can differ from all-electron ones. The warm-ups start from neutral atoms' density, which in a charged cell draws a harmless warning from VASP's mixer (BRMIX).", "definitions": "A positive shift is to a higher binding energy. It's that between two peaks of one sample, with one Fermi level, in the limit of few defects. A defect that moves the Fermi level also moves all the peaks together, which isn't counted. A charged defect's own potential is counted, with no screening by free carriers or by a nearby defect of the other sign. The initial-state part is from the Kohn–Sham core level in the ground state, and the screening part is the rest, which is negative where the electrons screen the hole better than at the reference. The final state is the one that an SCF with a closed shell reached, and there are no satellites, widths or intensities. Few atoms lie beside a dilute defect, so a shift doesn't show that its peak could be seen. A small v is a vacancy.", "lab_check": "This method missed its lab check, whose mark was a mean miss of 25%. On 36 shifts of a host's atom with one or two known bonds changed, r²SCAN's mean miss was 0.63 eV, or 56% of the measured shifts' mean size (59% in HSE06 and 52% in PBEsol). Of the 34 that were measured at 0.3 eV or more, it gave 33 the right sign and 1 almost no shift, but it gave the smaller shift of Si–H in silicon the wrong sign. All are lines of O, C, Si, Ge or As, so no metal's line was checked, and none was measured at a lone defect in a bulk crystal. They are of the same bond at a surface, at an interface or in a film, where its strain, screening and charge differ. Our shift was too large in 13 of the 14 where our defect was charged (mostly O–H), and too small in 15 of the 22 where it was neutral. On 6 shifts between two forms of a guest, mostly in heavily doped or implanted samples, r²SCAN's mean miss was 2.55 eV (89%), with every sign right. Most of that miss is from two shifts in SiO₂ between forms of opposite charge, which it made about 2.5 times too large.", "known_error": "In our tests in r²SCAN, a cell about twice as large moved 35 shifts at 16 charged defects by a mean 0.02 eV (1.5% of their mean size) and at most 0.08, and 12 shifts at 6 neutral ones by a mean 0.04 eV (6%) and at most 0.15, at a deep defect in silicon. A cutoff of 600 eV with harder PAW files for the light elements moved 20 shifts by a mean 0.01 eV (0.7%). Like atoms' core levels in the perfect cells differ by up to 0.04 eV, and mostly by under 0.01, so a shift of under 0.1 eV means little. Searching 61 defects again, with three times the random moves, found a lower state at 7 of their 183 stable charges (4%).", "notes": ["In the search for starts, another spin was too close to this closed shell to tell which is lower.", "With one k-point, atoms that should be alike beside a deep defect in silicon can differ in their places and shifts, and the most shifted of them is the one given. This host's narrow gap probably gives it the same error.", "This PAW file for As freezes the shallow 3d shell that holds the hole, which can put its shifts off, above all beside O or F. "], "lines": [{"line": "C 1s", "atom": "C1", "which": "the defect's own C", "neighbours_in_r²SCAN": "4 Ga at 2.00 to 2.05 Å", "Bader_charge_in_r²SCAN_e": -1.23, "against": "the line of C_As(-1) in the same crystal", "note": "With the hole the far atoms feel only part of the charge that they do of a hole in the perfect crystal (71% in PBEsol). So some charge may have fallen towards that hole, or another final state may lie close by, and this shift is less sure.", "shift_eV": {"r²SCAN": 0.33, "HSE06": 0.36, "PBEsol": 0.31}, "agreement_between_methods": "The three methods agree on the sign. They span 0.05 eV, or 15% of their mean size.", "parts_in_r²SCAN_eV": {"initial_state": 0.36, "screening": -0.03}, "alignment_and_images_included_in_r²SCAN_eV": 0.3, "reference_sites_in_r²SCAN": [{"neighbours": "4 Ga at 2.05 Å", "Bader_charge_e": -1.24}]}, {"line": "Ga 2p", "atom": "Ga2", "which": "part of the defect itself, on no site of Ga's own or sharing one", "neighbours_in_r²SCAN": "4 Ga at 2.41 to 2.73 Å", "Bader_charge_in_r²SCAN_e": 0.03, "against": "the line of Ga in the perfect crystal", "no_value": {"r²SCAN": "With the core hole, the far atoms feel about half of the usual charge or less, by a rough test of ours. So unless a filled defect level is only polarised, the valence band may have given the defect much of an electron, leaving a hole spread over the cell, whose energy this cell can't give."}}, {"line": "As 3d", "atom": "As20", "which": "of the As at and around the defect, the one with the largest initial-state shift, which is on or near a site of its own, 4.2 Å from the nearest part of the defect", "neighbours_in_r²SCAN": "4 Ga at 2.45 to 2.50 Å", "Bader_charge_in_r²SCAN_e": -0.63, "against": "the line of As in the perfect crystal", "note": "With the hole the far atoms feel only part of the charge that they do of a hole in the perfect crystal (66% in PBEsol). So some charge may have fallen towards that hole, or another final state may lie close by, and this shift is less sure.", "shift_eV": {"r²SCAN": 0.25, "HSE06": 0.31, "PBEsol": 0.23}, "agreement_between_methods": "The three methods agree on the sign. They span 0.08 eV, or 30% of their mean size.", "parts_in_r²SCAN_eV": {"initial_state": 0.37, "screening": -0.12}, "alignment_and_images_included_in_r²SCAN_eV": 0.09, "reference_sites_in_r²SCAN": [{"neighbours": "4 Ga at 2.45 Å", "Bader_charge_e": -0.67}]}], "structure_in_r²SCAN": {"shape": "One C lies on a 4-fold site of As, with 4 Ga at 2.00 to 2.05 Å. One Ga lies on a 4-fold site of As, with 4 Ga at 2.41 to 2.73 Å. Those two atoms are 4.05 Å apart.", "largest_force_eV_per_Å": 0.02, "triplet_above_the_closed_shell_at_this_structure_and_k_point_eV": 0.34, "nearest_and_most_shifted_atoms": {"columns": "atom, x, y and z (Å from the defect's middle), Bader charge (e), and initial-state shift (eV; As 3d, C 1s and Ga 2p) from its own site in the perfect crystal, or for one of the defect's own atoms from its reference. The initial-state shifts of Ga are rough here, with the d shell frozen, which has moved them by up to 0.6 eV, or more than their size", "rows": ["C1 -1.425 1.432 -0.110 -1.23 +0.36", "Ga2 1.425 -1.431 0.110 +0.03 +0.40", "Ga3 -0.262 0.272 1.024 +0.64 +0.08", "Ga4 -0.200 2.596 -1.266 +0.82 +0.06", "Ga5 -2.588 0.206 -1.267 +0.82 +0.06", "Ga6 -2.587 2.594 1.114 +0.82 -0.04", "Ga7 2.904 -2.896 1.321 +0.44 -0.28", "Ga8 -0.051 -2.927 -1.586 +0.50 +0.40", "Ga9 2.942 0.064 -1.593 +0.50 +0.44", "As10 -1.277 -1.419 2.654 -0.64 +0.29", "As11 1.428 1.286 2.655 -0.64 +0.29", "As12 -4.137 4.144 -0.069 -0.67 -0.01", "As13 -1.342 4.139 -2.860 -0.67 +0.02", "As14 -4.132 1.348 -2.860 -0.67 +0.01", "As15 -4.109 1.365 2.687 -0.67 +0.04", "As16 -1.357 4.117 2.687 -0.67 +0.04", "As17 -1.331 -4.307 -0.032 -0.63 +0.34", "As18 4.315 1.339 -0.030 -0.63 +0.34", "As19 1.510 -4.304 -2.878 -0.63 +0.37", "As20 4.311 -1.506 -2.879 -0.63 +0.37"]}, "references": {"C_As(-1)": "One C lies on a 4-fold site of As, with 4 Ga at 2.05 Å."}, "primitive_cell_Å": ["2.8340 -2.8341 0.0000", "-2.8340 0.0000 -2.8340", "2.8340 2.8341 0.0000"], "supercell_matrix": [[3, 6, 3], [3, 0, 3], [3, 0, -3]], "nearest_image_Å": 17}, "run_times": ["r²SCAN relaxation in VASP, with core levels and a triplet's single point, 2 runs (216 atoms): 997 to 3,872 s each on 16 vCPUs (AMD EPYC).", "r²SCAN relaxation of the perfect cell in VASP, with core levels (216 atoms): 655 s on 16 vCPUs (AMD EPYC).", "r²SCAN single point in VASP, and its Bader charges in critic2, 3 runs (216 atoms): 688 to 998 s each on 16 vCPUs (AMD EPYC).", "r²SCAN single points without a core hole and with each, in VASP, from a semilocal warm-up, 5 runs (216 atoms): 730 to 2,711 s each on 16 vCPUs (AMD EPYC, Intel Xeon).", "HSE06 single point without a core hole, in VASP, from a semilocal warm-up, 3 runs (216 atoms): 1,531 to 2,680 s each on 16 vCPUs (AMD EPYC, Intel Xeon).", "HSE06 single point with a core hole, in VASP, from a semilocal warm-up, 4 runs (216 atoms): 2,219 to 2,781 s each on 16 vCPUs (AMD EPYC, Intel Xeon).", "PBEsol single points without a core hole and with each, in VASP, from a semilocal warm-up, 3 runs (216 atoms): 564 to 1,128 s each on 16 vCPUs (AMD EPYC).", "PBEsol single point without a core hole, in VASP, from a semilocal warm-up (216 atoms): 140 s on 16 vCPUs (Intel Xeon)."]}